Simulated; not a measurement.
{"film": "amorphous In–W oxide (In:W = 14:1)", "defect": "one added H", "series": "Added H atoms in amorphous In–W oxide (In:W = 14:1), from site to site", "method": "Plane-wave PAW DFT in our DFT code, at the one k-point (¼, ¼, ¼) and at the film's own fixed lattice. r²SCAN found the structures, with the middle of a smooth cutoff at 330 eV in the searches and then at 540 eV. HSE06, DD-PBE0 and HISS are single points at those structures, at 510 eV. DD-PBE0 has 1/ε∞ = 0.24 of exact exchange, by the film's calculated ε∞, and HISS is a double range-separated hybrid. An even number of electrons was relaxed without spin, and then tested for a lower magnetic state in r²SCAN, but in the hybrids' single points only at saddles with a narrow gap, and where W has about a fifth or more of r²SCAN's highest filled level. \"HSE06, relaxed\" is no single point, but has each structure converged again in HSE06. At each charge DFT relaxed starting structures about the site, and for a full shell that stayed there a learned potential proposed more. The lowest form at the site was taken, which needn't be the lowest in the cell. Where hops were searched, it then settled, step by step, into any lower minimum that it reaches with its electrons kept, either over less than 0.2 eV or, if that minimum is no hop away, by a way no higher than its lowest hop. Values are for the settled form unless they say otherwise. No search was made for single electrons on one or two W ions, which r²SCAN may not hold. H was searched throughout one sphere, of radius 3.5 Å about an O, so its forms lie at different places. At +1 it's a hydroxyl. At −1 it was searched as H⁻ on metal, and separately as a hydroxyl beside two electrons that metals trap within 4.2 Å of the H, and a level takes the lower of those in each method unless it says otherwise. That second search mostly began by drawing two metals together as the O between them made way, or by making room for a lone pair on any Sn, Sb or Ge. It had no learned potential, hops or settling, so how fast its form arises is unknown, and charge 0 wasn't started from it. A hop moves an O or H by over 1.5 Å to another site, or changes what an H is bonded to. It keeps any trapped electrons at every minimum and saddle on its way, and in r²SCAN has a barrier back of at least 0.15 eV. Its barrier is r²SCAN's highest saddle over the start, with no zero-point energy or correction for images. Where it has several, those within 0.1 eV of that one were tested too, and some lower ones, as where its prefactor is large. Its rate adds the waiting time over any of them that lengthens the wait by a quarter or more in some method. An untested one may still be the slowest. A rate is along that one way, and counts no time in any minimum but the start. A hop's end may fall further. A single hop may be undone, so these aren't the activation energies of diffusion. Climbing-image nudged elastic bands (NEBs) ran towards the likeliest neighbouring minima. A saddle was sought at each hump, and any that converged was relaxed down both sides, until saddles, or NEBs with no hump, joined the two ends, or a few rounds had run. The lowest hops found are given, with each sort of end in turn. Rates are from harmonic transition-state theory with quantum modes and no thermal expansion, times Skodje and Truhlar's tunnelling factor for a parabolic barrier. A prefactor is one saddle's rate divided by exp(−barrier/kT), so it includes the zero-point energy, which the barrier leaves out. Every method's rate has r²SCAN's prefactor, in which any other mode within 15 cm⁻¹ of zero counts as 15. The modes are the whole cell's, at the lower cutoff. Structures and charges are r²SCAN's. A metal counts as bonded to O and to H within 2.65 and 2.45 Å for In and 2.55 and 2.25 Å for W. A bond to O is broken or made if it passes that by 0.15 Å on both sides. Coordinates are in Å from the O, the vacant site, the H or the middle of two H.", "film's_making": "The film is modelled by 6 cubic and periodic cells of 156 atoms, with no surface and no hydrogen of their own. They're fully oxidised (In at +3, W at +6), so no cation dopes them, and they have no carriers. A learned potential cooled each from a melt, at 30 K/ps from 1,900 to 700 K, at no pressure. Its cations began mixed at random, and cells so small can't show whether they would separate. 1 more of this film's cells was dropped for beginning to crystallise. r²SCAN relaxed the cells to zero pressure, though a cube keeps a shear stress, mostly of 1 to 2 GPa, and aged them: it put a vacancy (neutral, and +2) or a proton at each O, or a hydride beside each metal atom, relaxed, undid that and relaxed again, and kept forms that were over 0.04 eV lower with no O–O or metal–metal bond. A wider search can still find lower ones. A sputtered or ALD film isn't made so, and its structure may differ.", "known_errors": "A random sample of defects was repeated, across some tens of amorphous oxides of In or Sn with various other cations. At the same structures, 55 r²SCAN barriers differed in VASP by 0.04 eV (root mean square; 5% of their mean). Against the RPA at the same structures, 227 barriers differed by 14% of their mean in r²SCAN, 8% in HSE06, 7% in DD-PBE0 and 18% in HISS (root mean squares). On average r²SCAN's were 7% lower, and HISS's 7% higher. The following tests are of the same methods in amorphous In–Ga–Zn oxides, and not in this film. At 34 sites r²SCAN's search was repeated with twice the effort and another seed. Of their 50 lowest barriers, 37 stayed within 0.05 eV. The rest moved by a median of 24%, and three several-fold, mostly as the defect began in another form. At the full cutoff and with opposite finite differences, 12 hops' r²SCAN prefactors moved by 0.08 of a decade (root mean square; 20%), but the harmonic approximation itself wasn't tested. Converged again in cells eight times as large, in r²SCAN at the lower cutoff, 61 barriers moved by 0.10 eV (root mean square; 12% of their mean), and most where the defect rearranges the film widely. Nine more had saddles whose filled level lay over r²SCAN's conduction edge or within 0.3 eV of it, and at least four of those ionised. Even with their electrons kept at the defect, the nine fell by 25% on average (17% in HSE06 at those structures), and two by over 75%. ", "lab_check": "Nothing that this method gives for defects in this film has been checked against measurements. Against six measured amorphous oxides with Sn or Mg, HSE06's gaps were on average 31% too narrow, and HISS's and DD-PBE0's 12 and 15% off (root mean squares). What follows is of the same method in oxides of In, Ga and Zn alone. We found no measurement of single hops in a film, or of H⁻'s, so only H⁺'s long-range diffusion was tested. For H⁺ in crystalline In₂O₃, HSE06's diffusivity at 450 °C was 6 times the measured one, within our bar of 30 times, but its activation energy was 44% (0.21 eV) too high, which misses our bar of 25%. In amorphous InGaZnO₄, HSE06's diffusivity (a geometric mean of eight cells) was off from four measured ones by a factor of 12 (from the logarithms' root mean square), within the bar of 30, being about 12 times too low at 100 °C and 19 times too high at 400. Its activation energy was 54% (0.44 eV) over the slope through those four, which misses the bar of 25%, and the other methods' were 46 to 68% over. The search was widened after the first comparison, in which HSE06 had a factor of 14 and 61%. The four are from one study, by way of a later paper's figure, of films rich in H whose ratio we took to be 1:1:1, and don't lie on one line: deuterium's slope up to 200 °C is 0.89 eV, and H's from 300 °C is 1.29. In crystalline ZnO, where we set no bar as measured slopes disagree, HSE06's diffusivity at 300 °C was about 85 times two measured ones, which traps may lower. Models of films' anneals and transistors' drift that were built on like calculations have missed their tests against measurements.", "cell": {"atoms": "In56 W4 O96", "side_Å": 12.7, "film's_density_g/cm³": 7.04}, "site": "cell 4, site 150, an O that was chosen at random, apart from its cell's others", "charges": [{"charge": "+1", "start": {"hydrogen_is": "a hydroxyl", "hydrogen": [{"nearest_O_Å": 0.984, "next_O_Å": 1.79, "between_those_O_Å": 2.56, "nearest_O's_metals": "In at 2.12 Å (6 O), In at 2.22 Å (6 O), In at 2.41 Å (6 O)", "Bader_charge_e": 0.61}]}, "search": "30 relaxations at neighbouring places, 51 NEBs and 61 saddles, after pooling with another search in this cell", "hops": [{"hop": "the proton moves to another O", "saddles_on_the_way": 2, "H_moves_Å": [1.32], "film's_change": {"furthest_move": "In by 0.66 Å", "move_over_0.5_Å": "1 In and 1 O", "bonds_broken": "3 In–O", "bonds_made": "3 In–O"}, "saddle": {"its_unstable_mode_moves_most": "H", "hydrogen": [{"nearest_O_Å": 1.224, "next_O_Å": 1.26, "between_those_O_Å": 2.47, "nearest_O's_metals": "In at 2.11 Å (6 O), In at 2.23 Å (6 O), In at 2.25 Å (6 O)", "Bader_charge_e": 0.6}], "atoms_within_3.5_Å_of_the_moving_H_xyz": "H 0.00 0.00 0.00; O -0.67 0.86 -0.55; O 0.60 -0.77 0.80; O -0.93 -1.90 -1.08; In 1.02 0.89 1.99; In -1.30 -2.05 0.95; In -0.82 -0.29 -2.46; In -2.27 1.30 0.75; O 1.12 0.71 -2.54; In 0.71 2.44 -1.37; O -1.15 0.95 2.60; O 1.13 2.75 0.70; O -2.93 -0.70 1.14; In 1.98 -2.56 0.76", "imaginary_wavenumber_cm⁻¹": 1060}, "end": {"hydrogen_is": "a hydroxyl", "hydrogen": [{"nearest_O_Å": 0.998, "next_O_Å": 1.82, "between_those_O_Å": 2.8, "nearest_O's_metals": "In at 2.13 Å (6 O), In at 2.29 Å (6 O), In at 2.29 Å (6 O)", "Bader_charge_e": 0.6}]}, "end_over_the_start_eV": {"r²SCAN": 0.28, "HSE06": 0.31, "DD-PBE0": 0.31, "HISS": 0.38, "HSE06, relaxed": 0.34}, "barrier_eV": {"r²SCAN": 0.45, "HSE06": 0.55, "DD-PBE0": 0.54, "HISS": 0.73, "HSE06, relaxed": 0.59}, "barrier's_range_across_methods": {"eV": 0.28, "percent_of_their_mean": 49}, "zero-point_change_eV": -0.14, "rates": {"100 °C": {"prefactor_THz": 160.0, "log10_of_the_rate_per_second": {"r²SCAN": 8.1, "HSE06": 6.8, "DD-PBE0": 6.9, "HISS": 4.4, "HSE06, relaxed": 6.2}, "range_in_decades": 3.8, "H's_rate_over_D's": 2.6}, "250 °C": {"prefactor_THz": 55.0, "log10_of_the_rate_per_second": {"r²SCAN": 9.4, "HSE06": 8.5, "DD-PBE0": 8.5, "HISS": 6.7, "HSE06, relaxed": 8.1}, "range_in_decades": 2.7, "H's_rate_over_D's": 2.2}, "400 °C": {"prefactor_THz": 31.0, "log10_of_the_rate_per_second": {"r²SCAN": 10.1, "HSE06": 9.4, "DD-PBE0": 9.4, "HISS": 8.0, "HSE06, relaxed": 9.1}, "range_in_decades": 2.1, "H's_rate_over_D's": 2.0}}}, {"hop": "the proton moves to another O", "saddles_on_the_way": 1, "H_moves_Å": [0.91], "film's_change": {"furthest_move": "In by 1.76 Å", "move_over_0.5_Å": "2 In and 4 O", "bonds_broken": "6 In–O", "bonds_made": "4 In–O"}, "saddle": {"its_unstable_mode_moves_most": "In", "hydrogen": [{"nearest_O_Å": 0.992, "next_O_Å": 1.67, "between_those_O_Å": 2.55, "nearest_O's_metals": "In at 2.13 Å (6 O), In at 2.23 Å (6 O), In at 2.55 Å (6 O)", "Bader_charge_e": 0.6}], "moving_O's_metals": "In at 2.13 Å (6 O), In at 2.23 Å (6 O), In at 2.55 Å (6 O)", "atoms_within_3.5_Å_of_the_moving_O_xyz": "O 0.00 0.00 0.00; H -0.54 0.02 -0.83; In 0.09 1.83 1.08; In 1.11 -1.94 0.11; O -1.56 -0.86 -1.82; In -2.24 -1.21 0.16; O 2.84 -0.68 -0.20; O -0.76 -2.87 0.54; O -1.69 2.04 -1.51; In 1.04 -0.13 -2.88; O 1.32 -1.63 2.27; O 2.19 1.69 1.50; O 0.03 0.69 3.11; O -2.00 1.87 1.67; O 1.07 -2.11 -2.23", "imaginary_wavenumber_cm⁻¹": 67}, "end": {"hydrogen_is": "a hydroxyl", "hydrogen": [{"nearest_O_Å": 0.999, "next_O_Å": 1.59, "between_those_O_Å": 2.56, "nearest_O's_metals": "In at 2.11 Å (5 O), In at 2.24 Å (6 O), In at 2.46 Å (6 O)", "Bader_charge_e": 0.59}]}, "end_over_the_start_eV": {"r²SCAN": 0.1, "HSE06": 0.19, "DD-PBE0": 0.18, "HISS": 0.29, "HSE06, relaxed": 0.19}, "barrier_eV": {"r²SCAN": 0.67, "HSE06": 0.77, "DD-PBE0": 0.76, "HISS": 0.91}, "barrier's_range_across_methods": {"eV": 0.23, "percent_of_their_mean": 30}, "zero-point_change_eV": -0.06, "rates": {"100 °C": {"prefactor_THz": 52.0, "log10_of_the_rate_per_second": {"r²SCAN": 4.6, "HSE06": 3.3, "DD-PBE0": 3.5, "HISS": 1.5}, "range_in_decades": 3.2, "H's_rate_over_D's": 1.1}, "250 °C": {"prefactor_THz": 42.0, "log10_of_the_rate_per_second": {"r²SCAN": 7.2, "HSE06": 6.2, "DD-PBE0": 6.3, "HISS": 4.9}, "range_in_decades": 2.2, "H's_rate_over_D's": 1.1}, "400 °C": {"prefactor_THz": 38.0, "log10_of_the_rate_per_second": {"r²SCAN": 8.6, "HSE06": 7.8, "DD-PBE0": 7.9, "HISS": 6.8}, "range_in_decades": 1.7, "H's_rate_over_D's": 1.0}}, "notes": ["At the saddle, relaxing in HSE06 led to another structure, with a move of 0.6 Å, so that has no value."]}, {"hop": "the proton moves to another O", "saddles_on_the_way": 2, "at_the_highest": "a rearrangement on the way", "H_moves_Å": [2.89], "film's_change": {"furthest_move": "In by 1.52 Å", "move_over_0.5_Å": "1 In and 6 O", "bonds_broken": "8 In–O", "bonds_made": "5 In–O"}, "saddle": {"its_unstable_mode_moves_most": "In", "hydrogen": [{"nearest_O_Å": 0.972, "next_O_Å": 1.9, "between_those_O_Å": 2.65, "nearest_O's_metals": "In at 2.18 Å (6 O), In at 2.27 Å (6 O)", "Bader_charge_e": 0.57}], "atoms_within_3.5_Å_of_the_moving_H_xyz": "H 0.00 0.00 0.00; O -0.95 -0.19 0.07; O 1.53 -1.07 0.38; In -0.29 -2.32 0.52; In -1.26 1.40 1.53; In 2.28 0.87 0.46; O 1.18 2.08 -0.75; O 0.85 1.28 2.02; In -0.45 -0.51 -2.65; O 1.45 -0.03 -2.41; O -0.37 -2.50 -1.82; O -0.89 1.51 -2.81; O -0.07 -2.06 2.72", "imaginary_wavenumber_cm⁻¹": 87}, "end": {"hydrogen_is": "a hydroxyl", "hydrogen": [{"nearest_O_Å": 0.982, "next_O_Å": 1.82, "between_those_O_Å": 2.67, "nearest_O's_metals": "In at 2.08 Å (6 O), In at 2.15 Å (6 O)", "Bader_charge_e": 0.59}]}, "end_over_the_start_eV": {"r²SCAN": 0.35, "HSE06": 0.37, "DD-PBE0": 0.36, "HISS": 0.4, "HSE06, relaxed": 0.37}, "barrier_eV": {"r²SCAN": 1.13, "HSE06": 1.24, "DD-PBE0": 1.23, "HISS": 1.39}, "barrier's_range_across_methods": {"eV": 0.26, "percent_of_their_mean": 21}, "zero-point_change_eV": -0.05, "rates": {"100 °C": {"prefactor_THz": 38.0, "log10_of_the_rate_per_second": {"r²SCAN": -1.7, "HSE06": -3.2, "DD-PBE0": -3.1, "HISS": -5.2}, "range_in_decades": 3.5, "H's_rate_over_D's": 1.0}, "250 °C": {"prefactor_THz": 34.0, "log10_of_the_rate_per_second": {"r²SCAN": 2.6, "HSE06": 1.6, "DD-PBE0": 1.7, "HISS": 0.1}, "range_in_decades": 2.5, "H's_rate_over_D's": 1.0}, "400 °C": {"prefactor_THz": 34.0, "log10_of_the_rate_per_second": {"r²SCAN": 5.0, "HSE06": 4.2, "DD-PBE0": 4.3, "HISS": 3.1}, "range_in_decades": 1.9, "H's_rate_over_D's": 1.0}}, "notes": ["At the saddle, relaxing in HSE06 led to another structure, with a move of 0.6 Å, so that has no value."]}, {"hop": "the proton moves to another O", "saddles_on_the_way": 3, "H_moves_Å": [3.78], "film's_change": {"furthest_move": "In by 1.54 Å", "move_over_0.5_Å": "2 In and 5 O", "bonds_broken": "6 In–O", "bonds_made": "2 In–O"}, "saddle": {"its_unstable_mode_moves_most": "H", "hydrogen": [{"nearest_O_Å": 1.195, "next_O_Å": 1.28, "between_those_O_Å": 2.45, "nearest_O's_metals": "In at 2.23 Å (6 O), In at 2.31 Å (6 O), In at 2.35 Å (5 O), In at 2.58 Å (5 O)", "Bader_charge_e": 0.59}], "atoms_within_3.5_Å_of_the_moving_H_xyz": "H 0.00 0.00 0.00; O 0.60 -0.74 0.73; O -0.58 0.51 -1.02; In 0.53 -1.49 -1.45; O -0.61 1.43 1.86; In 1.62 0.94 1.80; In -0.52 2.54 -0.38; In -1.51 -0.43 2.17; O 2.19 -0.03 -1.68; O -1.33 -2.26 -0.89; O 1.56 2.42 0.09; In -2.66 -0.38 -1.27; O -3.19 -0.45 0.90", "imaginary_wavenumber_cm⁻¹": 1019}, "end": {"hydrogen_is": "a hydroxyl", "hydrogen": [{"nearest_O_Å": 0.969, "next_O_Å": 2.19, "between_those_O_Å": 2.82, "nearest_O's_metals": "In at 2.20 Å (6 O), In at 2.25 Å (6 O), In at 2.25 Å (5 O)", "Bader_charge_e": 0.56}]}, "end_over_the_start_eV": {"r²SCAN": 0.42, "HSE06": 0.45, "DD-PBE0": 0.44, "HISS": 0.47, "HSE06, relaxed": 0.38}, "barrier_eV": {"r²SCAN": 1.16, "HSE06": 1.28, "DD-PBE0": 1.27, "HISS": 1.43, "HSE06, relaxed": 1.29}, "barrier's_range_across_methods": {"eV": 0.27, "percent_of_their_mean": 21}, "zero-point_change_eV": -0.17, "other_saddles_that_slow_it": [{"over_r²SCAN's_highest_eV": {"r²SCAN": -0.03, "HSE06": -0.03, "DD-PBE0": -0.04, "HISS": -0.04}, "imaginary_wavenumber_cm⁻¹": 87, "zero-point_change_eV": -0.05, "prefactor_THz": {"100 °C": 38.0, "250 °C": 34.0, "400 °C": 34.0}}], "rates": {"100 °C": {"prefactor_THz": 14000.0, "log10_of_the_rate_per_second": {"r²SCAN": -1.7, "HSE06": -3.2, "DD-PBE0": -3.1, "HISS": -5.2, "HSE06, relaxed": -3.4}, "range_in_decades": 3.5, "H's_rate_over_D's": 1.0}, "250 °C": {"prefactor_THz": 3100.0, "log10_of_the_rate_per_second": {"r²SCAN": 2.6, "HSE06": 1.5, "DD-PBE0": 1.7, "HISS": 0.1, "HSE06, relaxed": 1.4}, "range_in_decades": 2.5, "H's_rate_over_D's": 1.0}, "400 °C": {"prefactor_THz": 1500.0, "log10_of_the_rate_per_second": {"r²SCAN": 5.0, "HSE06": 4.2, "DD-PBE0": 4.3, "HISS": 3.1, "HSE06, relaxed": 4.1}, "range_in_decades": 1.9, "H's_rate_over_D's": 1.0}}, "notes": ["Its prefactor is unusually large, as the modes are much softer at the saddle. The harmonic rate may be too high.", "Its rates, and H's over D's (in r²SCAN), count the other saddle given too, while the barrier and the prefactor beside them are those of r²SCAN's highest alone. A height over it is from single points at both saddles, as the search left them, with spin tested only at a narrow gap. Relaxed HSE06 takes HSE06's."]}]}, {"charge": "−1", "start": {"hydrogen_is": "H on metal", "hydrogen": [{"nearest_O_Å": 2.408, "its_metals": "In at 1.74 Å (5 O), In at 2.16 Å (6 O)", "Bader_charge_e": -0.38}]}, "search": "22 relaxations at neighbouring places, 11 NEBs and 19 saddles", "ionising": "It can give electrons to the conduction band, as it becomes a hydroxyl. In r²SCAN the lowest such way found has its top 0.35 eV over the start. That is only an upper bound, and has no rate, since the band lies well over its true edge at this k-point.", "hops": "None with a converged saddle and its electrons trapped all the way was found within about 2.5 eV, which doesn't show that there is none."}], "note_on_the_runs": "A run of rough relaxations has up to four, with the time of all and the steps of the longest.", "run_times": ["rough r²SCAN relaxations of a search, in our DFT code, 14 runs (157 atoms): 249 to 1,473 s each on 4 vCPUs (AMD EPYC, Intel Xeon).", "rough r²SCAN bands, with their saddles and descents, in our DFT code, 62 runs (157 atoms): 239 to 11,011 s each on 4 vCPUs (AMD EPYC, AMD EPYC 9755, Intel Xeon).", "r²SCAN saddle search and single point, in our DFT code, 5 runs (157 atoms): 296 to 1,139 s each on 8 vCPUs (AMD EPYC, Intel Xeon).", "a rough r²SCAN saddle and its descents, in our DFT code (157 atoms): 339 s on 4 vCPUs (Intel Xeon).", "single points in HSE06, DD-PBE0, HISS, with the search for lower states, in our DFT code, 8 runs (157 atoms): 41 to 67 s each on one H100.", "HSE06 saddle search and single point, in our DFT code, 4 runs (157 atoms): 37 to 74 s each on one H100.", "r²SCAN relaxation and single point, in our DFT code, 4 runs (157 atoms): 274 to 724 s each on 8 vCPUs (AMD EPYC, Intel Xeon).", "HSE06 relaxation and single point, in our DFT code, 4 runs (157 atoms): 22 to 36 s each on one H100.", "the whole cell's rough r²SCAN force constants, by finite differences, in our DFT code, 6 runs (157 atoms): 167 to 198 s each on one H100.", "single points in r²SCAN, HSE06, DD-PBE0, HISS, with the search for lower states, in our DFT code, 3 runs (157 atoms): 54 to 67 s each on one H100."]}